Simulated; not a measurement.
{"formula": "Cs3TbY2S6", "space_group": "C2/m", "property": "effective masses", "method": {"name": "r²SCAN+rVV10 without spin–orbit coupling or phonons, as the bare bands' conductivity masses, averaged over each edge's carriers at 300 K", "program": "Our DFT code and BoltzTraP2 26.3.1", "known_error": "We have no test with 4f electrons in the core, and in our tests against HSE06 with spin–orbit coupling, r²SCAN's mean masses were 8% off for the electrons of 12 semiconductors and 13% off for the holes of nine, which were mostly too light."}, "notes": ["A carrier's mass is the harmonic mean over directions.", "The distance to the next band is the least at one k-point, among the states within 0.1 eV of the edge.", "Real 4f levels, which are left out, can lie within the gap, and then take the place of a band edge.", "Spin–orbit coupling splits a degenerate valence top, and can make the holes' density-of-states mass lighter.", "Coordinates of k are in the reciprocal axes of the conventional cell.", "The remaining notes are on the crystal's structure and ground state.", "Tb is calculated as trivalent, with its 4f electrons held in the core, so their moment and levels are left out. Its PAW file is pslibrary's, regenerated with an added f projector that was set by agreement with VASP.", "The gap in r²SCAN+rVV10 is usually too narrow, but the 4f levels that are left out, above all Pr's and Tb's, can really lie inside a wide gap, and make the real one narrower still."], "structure": {"cell": {"a": 7.042, "b": 12.197, "c": 8.36, "beta": 106.31}, "sites": [["Cs", "2a", 0, 0, 0], ["Cs", "4g", 0, 0.3335, 0], ["Tb", "2d", 0, 0.5, 0.5], ["Y", "4h", 0, 0.1667, 0.5], ["S", "4i", 0.227, 0, 0.6833], ["S", "8j", 0.2281, 0.333, 0.6833]], "relaxed_in": "r²SCAN+rVV10", "starting_structure": "a calculated one from the Alexandria database"}, "values": {"electron_mass_mₑ": 0.48, "electron_masses_by_direction_mₑ": {"along a": 0.45, "along b": 0.45, "normal to the ab plane": 0.57}, "electron_density_of_states_mass_mₑ": 1.2, "effective_density_of_conduction_states_at_300_K_per_cm3": 3.2e+19, "conduction_bottom_at": "zone-boundary point k = (0.5, 0.5, −0.5)", "distance_to_the_next_conduction_band_eV": 0.57, "hole_mass_mₑ": 1.0, "hole_masses_by_direction_mₑ": {"along a": 0.74, "along b": 0.74, "normal to the ab plane": 4.7}, "hole_density_of_states_mass_mₑ": 1.9, "effective_density_of_valence_states_at_300_K_per_cm3": 6.8e+19, "valence_top_at": "Γ", "distance_to_the_next_valence_band_eV": 0.0}, "ground_state": {"method": "r²SCAN+rVV10", "program": "our DFT code", "energy_above_hull_meV_per_atom": 3, "magnetic_order_without_4f_moments": "none"}, "notes_on_the_results": {"notes": ["Two bands meet at the valence top, to within 5 meV."]}, "run_times": {"this_property": ["Our DFT code, r²SCAN+rVV10 single point with band energies, 6 runs (12 atoms, 30 k-points): from 10 s (bands at 55 k-points) to 51 s (bands at 286 k-points) on 16 vCPUs, summing to 2.8 min.", "BoltzTraP2, band interpolation and Boltzmann transport (12 atoms, 6 bands, 612 irreducible k-points): 54 s on 4 vCPUs (AMD EPYC).", "Together these used 48 vCPU-minutes."]}}